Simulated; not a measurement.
{"formula": "Sr2Rh3ZnSb4", "space_group": "P-4m2", "property": "plasma frequency and Fermi velocity", "method": {"name": "r²SCAN", "program": "The DFT code and BoltzTraP2 26.3.1", "known_error": "In our tests on 28 metals, its plasma frequencies missed the measured ones by 13% in the median and were mostly too high, most of all in the magnets Fe and FeSn, at 1.7 and 2.6 times the measured."}, "notes": ["BoltzTraP2 interpolated the bands from 228 irreducible k-points. The sums over the Fermi surface are at 300 K, without spin–orbit coupling. The plasma frequency is Drude's, unscreened. All electrons are taken to have one mean free path λ, which isn't calculated. Correlations that make electrons heavier are left out."], "values": {"plasma_frequency_eV": 4.17, "rms_fermi_velocity_1e5_m_per_s": 5.97, "resistivity_times_mean_free_path_1e-16_ohm_m2": 17.7, "lowest_plasma_frequency_eV": 2.48, "highest_plasma_frequency_eV": 4.8, "resistivity_times_mean_free_path_along_best_axis_1e-16_ohm_m2": 13.6, "resistivity_times_mean_free_path_along_worst_axis_1e-16_ohm_m2": 44.4}, "structure": {"cell": {"a": 4.596, "c": 10.696}, "sites": [["Sr", "2g", 0, 0.5, 0.2497], ["Rh", "1a", 0, 0, 0], ["Rh", "2g", 0, 0.5, 0.6181], ["Zn", "1b", 0.5, 0.5, 0], ["Sb", "1c", 0.5, 0.5, 0.5], ["Sb", "1d", 0, 0, 0.5], ["Sb", "2g", 0, 0.5, 0.8647]], "relaxed_in": "r²SCAN", "starting_structure": "a calculated one from the Alexandria database"}, "ground_state": {"method": "r²SCAN", "program": "dft", "energy_above_hull_meV_per_atom": 73, "magnetic_order": "none"}, "notes_on_the_results": {"notes": ["The plasma frequency is 4.80 eV in the ab plane and 2.48 along c, with a root mean square of 4.17. On their own k-mesh, these sums have 0.42 states per eV and atom at the Fermi level.", "The resistivity times λ is 13.6 × 10⁻¹⁶ Ω m² in the ab plane and 44.4 along c, with a harmonic mean of 17.7."]}, "run_times": {"this_property": ["r²SCAN single point with band energies (10 atoms, 196 k-points, bands at 40 k-points): 18 s on 4 vCPUs (AMD EPYC).", "r²SCAN single point with band energies, 4 runs (10 atoms, 196 k-points): from 8 s (bands at 105 k-points) to 39 s (bands at 320 k-points) on 16 vCPUs, summing to 1.7 min.", "BoltzTraP2, band interpolation and Boltzmann transport, 3 runs (10 atoms, 6 bands): from 3 s (228 irreducible k-points) to 5 s (105 irreducible k-points) on 4 vCPUs (AMD EPYC), summing to 12 s.", "Together these used 29 vCPU-minutes."]}}